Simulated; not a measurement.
{"film": "amorphous In–Ga–Zn oxide (In:Ga:Zn = 1:2:1)", "defect": "an oxygen vacancy", "method": "Plane-wave PAW DFT in VASP 6.6.1, with the potentials In_d, Ga_d_GW, Zn, O and H, at 450 eV, in a periodic amorphous cell of about 72 metal atoms, made self-consistent at the one k-point (¼, ¼, ¼). Each run begins with a rough one in PBEsol, which in a charged cell gives a BRMIX warning, as it starts from neutral atoms. Every run is a single point at a structure that r²SCAN relaxed in our DFT code, in a cell that a learned potential had quenched. A defect's structure is a minimum from a search about one site. It needn't be the lowest there, nor its charge the stable one. The cell has one defect for about 100 O, and a uniform background cancels any charge. Its O are matched to the perfect film's by the least movement, which also names any vacant site, and a distance from the defect is from the nearest of that site and its H. r²SCAN and LAK are meta-GGAs, and HSE06 is a screened hybrid. A hyperfine coupling, as ESR or ENDOR sees it, is between the cell's one unpaired electron and a nucleus, with the atoms at rest, scalar relativity and no spin–orbit coupling. It has an isotropic (Fermi contact) part and a dipolar one, and its principal values include both. The core's polarisation is included for O, and left out for the metals. The nuclear g-factors are 5.586 for ¹H, −0.758 for ¹⁷O, 1.231 for ¹¹⁵In, 1.344 for ⁶⁹Ga and 0.350 for ⁶⁷Zn, from PySCF's table. An atom's spin is that within its own sphere, so the atoms' spins add up to less than one, and H's small sphere holds only about 37% of a neutral H atom's. The spread is the share of the atoms over which the spin lies, by the participation ratio of their spins' sizes. The pattern's standard deviation is that in field of all the ESR lines together, resolved splittings included, from the couplings of all the cell's In, Ga and H, taken as those isotopes, over all directions, at a g of 2 and in a much greater field. It isn't one line's width, and where one nucleus gives most of it, ESR may see separate lines. In, Ga and Zn count as bonded to O within 2.65, 2.35 and 2.5 Å, and to H within 2.45, 2.2 and 2.25, and H to O within 1.3.", "film's_making": "The film is modelled by 8 cubic, periodic and stoichiometric cells of 171 atoms, with no surface and no hydrogen of their own. A learned potential cooled each from a melt, at 10 K/ps from 1,900 to 700 K, at no pressure. r²SCAN relaxed the cells to zero pressure, though a cube keeps a shear stress of about 1 GPa, and aged them: it put a vacancy (neutral, and +2) or a proton at each O, or a hydride beside each metal atom, relaxed, undid that and relaxed again, and kept any form that was over 0.04 eV lower with no O–O or metal–metal bond. A wider search can still find lower ones. A sputtered or ALD film isn't made so, and its structure may differ.", "known_errors": "Such a form is almost never the stable one, and many sites have none. Of about 2,100, 99% lay over the mean of the two neighbouring charges in HSE06, and a neutral H atom by 1.7 to 3.2 eV. In eight small radicals in r²SCAN, each element's largest principal values were on average within 3% of those of PySCF with all electrons. In another, whose spin lies in a p orbital of O, r²SCAN's isotropic part there was 50% too large, and HSE06's 4%. At a Zn with spin in its d shell, the core's term that is left out can exceed the isotropic coupling. In six defects' cells in r²SCAN, four k-points moved the largest isotropic coupling by at most 3%, though in three the gap closed, so a larger cell, which wasn't tried, might not hold the electron so. LAK's and HSE06's values are at r²SCAN's structure, and would differ at their own. No second code has repeated a film.", "lab_check": "Against the largest principal values at ten nuclei, of interstitial Zn in ZnSe, H in CaF₂, muonium in MgO and the radicals ZnH, GaO and InO, HSE06's median miss was 5%, with eight within 30%, which passes our bars of 15% and three quarters. r²SCAN's was 5%, and LAK's 6%. But the only Ga and In among them, in GaO and InO, were 46 and 68% too small in HSE06, 30 and 44% in r²SCAN, and 10 and 12% in LAK. We found no measured coupling of a vacancy, or in a film.", "series": "Hyperfine couplings: oxygen vacancies in amorphous In–Ga–Zn oxide (In:Ga:Zn = 1:2:1)", "cell": {"name": "cell 1, site 136, from a later search", "atoms_with_no_defect": "In18 Ga36 Zn18 O99", "side_Å": 12.86, "film's_density_g/cm³": 5.66}, "charge": "+1", "metals_about_the_vacant_site_in_the_perfect_film": "Ga3", "atoms_within_4_Å_of_the_defect_or_described_below,_by_their_numbers_in_this_cell,_xyz_in_Å": "the vacant site: 0.00 0.00 0.00; O 77: -0.42 -1.40 -0.55; Ga 45: -1.73 0.10 -0.56; Ga 48: 0.55 1.68 0.69; Ga 43: 1.30 -1.24 -1.20; O 130: -2.40 0.06 1.37; Zn 61: -0.90 -0.03 2.62; O 138: 2.00 1.90 -0.42; O 151: 0.80 1.13 2.47; O 116: 1.53 0.17 -2.40; O 148: -1.50 0.33 -2.40; O 93: 2.75 -1.26 -0.05; O 89: -0.11 -1.76 2.54; O 146: -2.52 1.93 -0.34; O 166: -3.15 -1.24 -0.60; Ga 19: 1.66 2.01 -2.38; In 3: -1.82 -3.02 -0.64; O 133: -0.03 3.46 1.22; O 154: 0.09 3.02 -2.22; O 142: 1.89 -2.30 -2.58; Zn 66: -1.44 2.13 -3.06; In 17: 0.11 2.84 3.63", "electrons": "one more than O²⁻, OH⁻, H⁻ and H₂ need", "spin's_spread": {"r²SCAN": 0.031, "LAK": 0.031, "HSE06": 0.028}, "atom_with_the_most_spin_in_its_sphere": {"r²SCAN": "Ga 48", "LAK": "Ga 48", "HSE06": "Ga 48"}, "nuclei,_which_are_any_H_and_the_atoms_with_the_most_spin_or_contact_density": [{"nucleus": "⁶⁹Ga of atom 48", "neighbours": "O at 1.83, 1.88 and 1.94 Å; nearest metal Zn at 2.96 Å", "from_the_defect_Å": 1.9, "in_the_perfect_film": "O at 1.89, 1.91, 1.93, 1.98 and 2.02 Å; nearest metal Ga at 2.75 Å", "moved_from_there_Å": 1.54, "spin_in_s,_p_and_d": {"r²SCAN": "0.135 0.125 0.006", "LAK": "0.139 0.125 0.005", "HSE06": "0.138 0.127 0.009"}, "isotropic_coupling_MHz": {"r²SCAN": 2622, "LAK": 2727, "HSE06": 2663}, "principal_values_MHz": {"r²SCAN": [2541, 2545, 2779], "LAK": [2642, 2644, 2895], "HSE06": [2580, 2583, 2825]}}, {"nucleus": "¹⁷O of atom 138", "neighbours_(and_how_many_O_each_metal_has)": "Ga at 1.83 Å (3 O), Ga at 1.88 Å (4 O), Ga at 2.00 Å (5 O)", "from_the_defect_Å": 2.79, "in_the_perfect_film": "Ga at 1.85 Å (4 O), Ga at 1.89 Å (4 O), Ga at 1.91 Å (5 O)", "moved_from_there_Å": 0.13, "spin_in_s,_p_and_d": {"r²SCAN": "0.006 0.057 0.000", "LAK": "0.006 0.061 0.000", "HSE06": "0.006 0.055 0.000"}, "isotropic_coupling_MHz": {"r²SCAN": -53.7, "LAK": -55.3, "HSE06": -52.6}, "principal_values_MHz": {"r²SCAN": [-41.5, -42.0, -77.5], "LAK": [-43.4, -43.8, -78.7], "HSE06": [-40.6, -41.2, -76.0]}}, {"nucleus": "¹⁷O of atom 151", "neighbours_(and_how_many_O_each_metal_has)": "Ga at 1.88 Å (3 O), Zn at 1.95 Å (5 O), Zn at 2.06 Å (4 O), In at 2.18 Å (6 O)", "from_the_defect_Å": 2.83, "in_the_perfect_film": "Ga at 1.89 Å (5 O), Zn at 1.93 Å (4 O), Zn at 2.01 Å (4 O), In at 2.20 Å (6 O)", "moved_from_there_Å": 0.12, "spin_in_s,_p_and_d": {"r²SCAN": "0.007 0.050 0.000", "LAK": "0.007 0.054 0.000", "HSE06": "0.007 0.049 0.000"}, "isotropic_coupling_MHz": {"r²SCAN": -59.2, "LAK": -60.3, "HSE06": -60.1}, "principal_values_MHz": {"r²SCAN": [-48.7, -48.9, -80.0], "LAK": [-50.0, -50.1, -80.8], "HSE06": [-49.6, -50.0, -80.8]}}, {"nucleus": "⁶⁹Ga of atom 45", "neighbours": "O at 1.88, 1.95, 1.99, 2.01 and 2.04 Å; nearest metal Ga at 2.96 Å", "from_the_defect_Å": 1.82, "in_the_perfect_film": "O at 1.86, 1.88, 1.92, 1.98 and 2.06 Å; nearest metal Ga at 2.90 Å", "moved_from_there_Å": 0.19, "spin_in_s,_p_and_d": {"r²SCAN": "0.005 0.012 0.011", "LAK": "0.003 0.010 0.011", "HSE06": "0.006 0.014 0.011"}, "isotropic_coupling_MHz": {"r²SCAN": 84, "LAK": 63, "HSE06": 97}, "principal_values_MHz": {"r²SCAN": [69, 71, 113], "LAK": [47, 49, 94], "HSE06": [82, 83, 127]}}, {"nucleus": "¹¹⁵In of atom 3", "neighbours": "O at 2.13, 2.14, 2.14, 2.15, 2.21 and 2.45 Å; nearest metal Zn at 3.02 Å", "from_the_defect_Å": 3.59, "in_the_perfect_film": "O at 2.11, 2.14, 2.15, 2.17, 2.21 and 2.35 Å; nearest metal Zn at 2.88 Å", "moved_from_there_Å": 0.23, "spin_in_s,_p_and_d": {"r²SCAN": "0.002 0.002 0.001", "LAK": "0.002 0.002 0.001", "HSE06": "0.002 0.002 0.001"}, "isotropic_coupling_MHz": {"r²SCAN": 59.8, "LAK": 50.8, "HSE06": 54.1}, "principal_values_MHz": {"r²SCAN": [56.9, 57.4, 65.1], "LAK": [47.7, 48.3, 56.5], "HSE06": [51.3, 51.8, 59.2]}}, {"nucleus": "¹¹⁵In of atom 17", "neighbours": "O at 2.05, 2.18, 2.20, 2.21, 2.21 and 2.49 Å; nearest metal Ga at 3.11 Å", "from_the_defect_Å": 4.61, "in_the_perfect_film": "O at 2.07, 2.16, 2.20, 2.21, 2.23 and 2.33 Å; nearest metal Ga at 3.14 Å", "moved_from_there_Å": 0.27, "spin_in_s,_p_and_d": {"r²SCAN": "0.002 0.000 0.001", "LAK": "0.001 0.000 0.001", "HSE06": "0.002 0.000 0.000"}, "isotropic_coupling_MHz": {"r²SCAN": 52.4, "LAK": 39.7, "HSE06": 45.7}, "principal_values_MHz": {"r²SCAN": [51.5, 51.8, 53.8], "LAK": [38.8, 39.1, 41.3], "HSE06": [44.8, 45.2, 47.3]}}], "ESR_pattern's_standard_deviation_mT": {"whole": {"r²SCAN": 105.3, "LAK": 109.3, "HSE06": 106.8}, "without_the_nucleus_that_adds_most": {"r²SCAN": 10.2, "LAK": 8.1, "HSE06": 9.2}}, "run_times": ["r²SCAN single point with spin, and hyperfine couplings, in VASP (170 atoms): 1,780 s on 16 vCPUs (AMD EPYC).", "LAK single point with spin, and hyperfine couplings, in VASP (170 atoms): 1,756 s on 16 vCPUs (AMD EPYC).", "HSE06 single point with spin, and hyperfine couplings, in VASP (170 atoms): 4,100 s on 32 vCPUs (Intel Xeon)."]}